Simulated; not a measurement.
{"formula": "Y3RuIn2", "space_group": "Cmmm", "property": "plasma frequency and Fermi velocity", "method": {"name": "r²SCAN", "program": "The DFT code and BoltzTraP2 26.3.1", "known_error": "In our tests on 28 metals, its plasma frequencies missed the measured ones by 13% in the median and were mostly too high, most of all in the magnets Fe and FeSn, at 1.7 and 2.6 times the measured."}, "notes": ["BoltzTraP2 interpolated the bands from 2169 irreducible k-points. The sums over the Fermi surface are at 300 K, without spin–orbit coupling. The plasma frequency is Drude's, unscreened. All electrons are taken to have one mean free path λ, which isn't calculated. Correlations that make electrons heavier are left out."], "values": {"plasma_frequency_eV": 2.88, "rms_fermi_velocity_1e5_m_per_s": 4.24, "resistivity_times_mean_free_path_1e-16_ohm_m2": 26.7, "lowest_plasma_frequency_eV": 2.68, "highest_plasma_frequency_eV": 3.2, "resistivity_times_mean_free_path_along_best_axis_1e-16_ohm_m2": 21.3, "resistivity_times_mean_free_path_along_worst_axis_1e-16_ohm_m2": 30.9}, "structure": {"cell": {"a": 5.092, "b": 15.172, "c": 7.486}, "sites": [["Y", "4k", 0, 0, 0.2344], ["Y", "8n", 0, 0.3254, 0.2236], ["Ru", "4i", 0, 0.1625, 0], ["In", "2b", 0.5, 0, 0], ["In", "2c", 0.5, 0, 0.5], ["In", "4j", 0, 0.164, 0.5]], "relaxed_in": "r²SCAN", "starting_structure": "a calculated one from the Alexandria database"}, "ground_state": {"method": "r²SCAN", "program": "dft", "energy_above_hull_meV_per_atom": 30, "magnetic_order": "none"}, "notes_on_the_results": {"notes": ["The plasma frequency is 3.20 eV along a, 2.74 along c and 2.68 along b, with a root mean square of 2.88. On their own k-mesh, these sums have 0.43 states per eV and atom at the Fermi level.", "The resistivity times λ is 21.3 × 10⁻¹⁶ Ω m² along a, 30.5 along b and 30.9 along c, with a harmonic mean of 26.7."]}, "run_times": {"this_property": ["r²SCAN single point with band energies, 10 runs (12 atoms, 160 k-points): from 9 s (bands at 60 k-points) to 36 s (bands at 1,084 k-points) on 16 vCPUs (AMD EPYC), summing to 3.8 min.", "BoltzTraP2, band interpolation and Boltzmann transport, 5 runs (12 atoms, 4 bands): from 2 s (60 irreducible k-points) to 24 s (2,169 irreducible k-points) on 4 vCPUs (AMD EPYC), summing to 35 s.", "Together these used 63 vCPU-minutes."]}}